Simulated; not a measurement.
{"formula": "La3InO3", "space_group": "C2/m", "property": "surface energy and work function", "of": {"face": "(1 0 0)", "termination": "O, with O at 0.25 Å and La at 0.50 Å beneath it as cut"}, "method": {"name": "r²SCAN on a slab", "program": "dft", "known_error": "In our r²SCAN tests, work functions were 0.2 eV too low on average and up to 0.7 (37 faces of 16 crystals), and five elements' mean surface energies within 21% of measurement; compounds' are untested."}, "notes": ["The surface stress is rough: in our test on one face of a metal, it went from 0.8 to 1.9 N/m with the mesh and the thickness.", "The slab is bare and stoichiometric. A learned potential (PET-OMat) chose its cut and starting positions, from which r²SCAN relaxed it. A reconstruction may have been missed, and no other thickness was tried."], "caution": "Some of these results are doubtful; see the notes after them.", "values": {"surface_energy_J_per_m2": 0.77, "work_function_eV": 2.99, "tensile_surface_stress_averaged_over_directions_N_per_m": 0.5, "outer_atoms_move_out_from_slab_middle_A": {"O": 0.04}}, "structure": {"cell": {"a": 14.903, "b": 4.02, "c": 12.625, "beta": 122.76}, "sites": [["La", "4i", 0.1257, 0, 0.3953], ["La", "4i", 0.1254, 0, 0.9328], ["La", "4i", 0.3467, 0, 0.3012], ["In", "4i", 0.4038, 0, 0.852], ["O", "4i", 0.0617, 0, 0.6829], ["O", "4i", 0.3068, 0, 0.0979], ["O", "4i", 0.3264, 0, 0.4843]], "relaxed_in": "r²SCAN", "starting_structure": "a guess, made by putting other elements into another crystal's structure, and relaxing or resizing it with learned potentials", "slab": {"atoms": 28, "thickness_A": 12.5, "surface_cell": {"a": 4.02, "b": 12.63, "gamma": 90.0}}}, "ground_state": {"method": "r²SCAN", "program": "dft", "energy_above_hull_meV_per_atom": 7, "magnetic_order": "none"}, "notes_on_the_results": {"notes": ["Relaxing moves O atoms by up to 1.2 Å, so the values are of a face that has rearranged, and may no longer end as it was cut.", "The cut breaks 7.9 La–In (3.73 Å), 7.9 La–La (3.73 to 3.76 Å) and 7.9 La–O (2.36 to 2.56 Å) bonds per nm², for the two new faces together.", "Another cut of this face gives 0.73 J/m²."]}, "run_times": {"this_property": ["The learned potential PET-OMat, first guess at the structure, which DFT may not use (14 atoms): 9 s on 4 vCPUs (Intel Xeon).", "The learned potential PET-OMat, screening and relaxations of candidate slabs, 3 runs (at most 112 atoms): from 36 s (1 face) to 5.6 min (16 faces) on 16 vCPUs, summing to 6.8 min.", "r²SCAN relaxation in a fixed cell, 4 runs (cell with vacuum): from 41 s (28 atoms, 27 k-points, 6 steps) to 2.0 min (84 atoms, 9 k-points, 6 steps) on 16 vCPUs (AMD EPYC), summing to 4.1 min.", "r²SCAN single point, 7 runs: from 37 s (14 atoms, 98 k-points, cell with vacuum) to 2.6 min (84 atoms, 25 k-points, cell with vacuum) on 16 vCPUs (AMD EPYC), summing to 8.3 min.", "Together these used 5.1 vCPU-hours.", "These runs were for 4 cuts of its faces together."]}}